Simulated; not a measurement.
{"formula": "Rb2MgCl4", "space_group": "I4/mmm", "property": "electric field gradients and quadrupole couplings", "method": {"name": "r²SCAN+rVV10", "program": "dft", "known_error": "In our tests on 74 crystals, 83 quadrupole couplings of various elements lay typically 10% from the measured ones, and within 25% four times in five, though small ones can be far off."}, "notes": ["The gradients are for atoms at rest. Vzz is the tensor's principal value of largest size. A coupling is the size of eQVzz/h, for the isotope's tabulated quadrupole moment Q (Stone, IAEA, INDC(NDS)-0833, 2021). A site's number counts its element's sites in the structure's order.", "The remaining notes are on the crystal's structure and ground state.", "The gap of a halide in r²SCAN+rVV10 is typically 25 to 35% too narrow, by our tests."], "caution": "The crystal's structure or ground state is in some doubt; see the notes after the results.", "values": {"sites": {"Rb": {"Vzz_1e21_V_per_m2": -0.88, "asymmetry": 0.0, "isotope": "87Rb", "quadrupole_coupling_size_MHz": 2.85, "highest_NQR_line_MHz": 1.42}, "Mg": {"Vzz_1e21_V_per_m2": -0.4, "asymmetry": 0.0, "isotope": "25Mg", "quadrupole_coupling_size_MHz": 1.93, "highest_NQR_line_MHz": 0.579}, "Cl1": {"Vzz_1e21_V_per_m2": 7.57, "asymmetry": 0.12, "Vzz_axis": "at right angles to c (towards a neighbouring Mg)", "isotope": "35Cl", "quadrupole_coupling_size_MHz": 15.0, "highest_NQR_line_MHz": 7.5}, "Cl2": {"Vzz_1e21_V_per_m2": 4.19, "asymmetry": 0.0, "Vzz_axis": "along c (towards a neighbouring Mg)", "isotope": "35Cl", "quadrupole_coupling_size_MHz": 8.28, "highest_NQR_line_MHz": 4.14}}}, "structure": {"cell": {"a": 4.949, "c": 16.098}, "sites": [["Rb", "4e", 0, 0, 0.3569], ["Mg", "2a", 0, 0, 0], ["Cl", "4c", 0, 0.5, 0], ["Cl", "4e", 0, 0, 0.1558]], "relaxed_in": "r²SCAN+rVV10", "starting_structure": "a calculated one from the Materials Project"}, "ground_state": {"method": "r²SCAN+rVV10", "program": "dft", "energy_above_hull_meV_per_atom": 0, "magnetic_order": "none"}, "notes_on_the_results": {"notes": ["By Löwdin's projections, Cl1's p orbital along the axis of Vzz holds 1.88 electrons, and the two across it 1.96 each on average; Cl2's p orbital along the axis of Vzz holds 1.89 electrons, and the two across it 1.95 each on average. These counts move charge from anions to cations, so they compare only between sites with like neighbours, and to about 0.03 electron. In our tests an imbalance of under 0.2 electron followed the gradient poorly.", "The remaining notes are on the crystal's structure and ground state.", "Learned potentials relaxed some other structures of this formula and put them higher, and DFT didn't calculate them, so one may still be lower."]}, "run_times": {"this_property": ["r²SCAN+rVV10 single point with electric field gradients (7 atoms, 243 k-points): 17 s on 4 vCPUs (Intel Xeon).", "r²SCAN+rVV10 single point (7 atoms, 243 k-points): 11 s on 4 vCPUs (Intel Xeon).", "Together these used 1.9 vCPU-minutes."]}}